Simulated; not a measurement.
{"step": "Al(dmap)(CH3)* → Al(CH3)* + dmap*", "abbreviations": {"dmap": "1-dimethylamino-2-propoxide, C5H12NO"}, "face": "Cu(111)", "about": "Part of a network of reactions for the thermal atomic layer deposition of Cu on itself. The slab was cut from the crystal at rev-vdW-DF2's lattice (a = 3.608 Å), and is 6.2 Å thick, with its lowest 50% of atoms held. In rev-vdW-DF2's tests of this slab with Cl, CO and an adatom, a finer k-mesh than the energies' moved an energy of adsorption by up to 0.02 eV (1.4%), a wider cell (where the site was the same) by 0.03 eV (2.2%), and more held layers by 0.04 eV (3.0%), where the percentages are of those energies' mean size.", "method": "Plane-wave PAW DFT in our DFT code. rev-vdW-DF2 made the structures and vibrations, from starts that learned potentials proposed, and r²SCAN+rVV10, optB88-vdW and RPBE are single points on those structures. optB88-vdW is close kin to rev-vdW-DF2, so their agreement shows little, and RPBE has no dispersion, so it binds large fragments too weakly. A star marks what is adsorbed. Each fragment is alone in its cell on a clean face, where a film that grows is crowded and rough. Energies are electronic, with no zero-point energy unless they say so. The slab is Cu64, with its lowest 32 atoms held, in a cell of 0.90 nm² by 25 Å, with a dipole correction. Its k-mesh is 2×2 shifted for structures and 4×4 shifted for energies, which are extrapolated from a Gaussian smearing of 0.2 eV. Each energy had a search for lower electronic states. rev-vdW-DF2's also tested for a magnet, and the other methods have spin only where it found one. Wavenumbers are with the slab held still, so by the reduced mass the stretch of a bond to one of its atoms is too low, by up to about half where that atom is much the lighter. Reactants and products are each at their lowest found, and apart, from runs that aren't among those timed here. Atoms count as bonded within 1.22 times the sum of their covalent radii plus 0.1 Å, and hollows of different stacking aren't told apart.", "search": "The learned potential PET-MAD began 32 scans, and refined the lowest, which it also tried at 24 other places. Another learned potential climbed from 32 copies of the lowest tops. DFT tried 2 of the lowest paths, and a lower one may exist. Moves between sites and conformers are taken to be faster than the step. One calculator jumped between all these structures, which is the likely cause of any warning on its trajectory's energy.", "known_errors": ["Against 15 barriers of small molecules on Ru, Rh, Ir and NiAl, derived from measurements (three are those of functionals that match molecular beams, one of them RPBE), the mean absolute error was 0.41 eV (46% of the mean size) in rev-vdW-DF2, 0.50 (55%) in r²SCAN+rVV10, 0.35 (39%) in optB88-vdW and 0.16 (18%) in RPBE. On average rev-vdW-DF2 put the 7 from the gas 0.56 eV (77%) too low, the 5 splittings on the surface 0.29 eV (31%) too low and the 3 recombinations 0.28 eV (22%) too high. In rev-vdW-DF2, 29 differences between them of over 0.2 eV (0.87 on average) were 58% off, and 86% had the right sign. So rev-vdW-DF2 missed our pass mark (0.2 eV and 25%, with differences under 50% off and 85% right in sign). RPBE met it. Trends between faces are barely tested. No measured case had a halogen, a precursor or a large ligand, or was on Mo or a silicide.", "In all 26 whole reactions that were checked against tabulated enthalpies (of metal halides, carbonyls and RuO₄), all four methods put the way from the gaseous precursor to the film too far uphill, by a mean 1.6 to 1.9 eV a molecule (47% to 57% of the mean size). Their spread doesn't show this error, and how it's shared among the steps is unknown.", "A random 162 steps were searched again on PET-MAD alone, about three times as hard and from another seed. In rev-vdW-DF2 its top was over 0.1 eV lower (about 14% of a typical barrier) in 24, and that much higher in 11. Only 10 of the lower ones were converged saddles that lead to the products, and those were at most 0.5 eV lower.", "As a test of the program alone, VASP made r²SCAN+rVV10 single points on the same structures for 1099 steps of smaller fragments without spin. Its barriers differed from our DFT code's by a mean 0.004 eV (0.6% of their mean size), and by at most 0.03."], "outcome": "The top is a saddle that was converged on DFT's forces, with a negative curvature along its mode. DFT relaxations from its two sides gave the structures before and after it. Those could stop at 0.05 eV/Å, so either may be a shelf and no true minimum. It's the highest point of a path of several stages, not all of which DFT followed.", "top_above_the_reactants_eV": {"rev-vdW-DF2": 1.53, "r²SCAN+rVV10": 1.42, "optB88-vdW": 1.57, "RPBE": 1.95, "range": "0.53 eV, 33% of their mean size (0.15 eV without RPBE)"}, "reaction_energy_eV": {"rev-vdW-DF2": 1.04, "r²SCAN+rVV10": 0.84, "optB88-vdW": 1.11, "RPBE": 1.33, "range": "0.49 eV, 45% of their mean size (0.27 eV without RPBE)", "signs": "agree"}, "rates": {"about": "By transition-state theory, at kT/h over the highest in free energy of the top and the two sides, with no tunnelling, diffusion or count of equivalent paths. Where two fragments meet, a constant is per site, and is to be multiplied by both coverages. The adsorbate's atoms vibrate harmonically on a rigid slab, with imaginary modes and those under 50 cm⁻¹ raised to that, which understates the entropy of what is loosely bound.", "°C": [200, 300, 400], "forward": {"rev-vdW-DF2_zero_point_change_to_the_top_eV": -0.04, "rev-vdW-DF2_prefactor_over_the_top_at_300_°C_per_s": "2.7e+12", "log10_rate_constant_per_s": {"rev-vdW-DF2": [-3.4, -0.6, 1.3], "r²SCAN+rVV10": [-2.2, 0.3, 2.2], "optB88-vdW": [-3.8, -1.0, 1.1], "RPBE": [-7.9, -4.3, -1.8], "range": [5.7, 4.6, 4.0], "range_without_RPBE": [1.6, 1.3, 1.1]}}, "backward": {"rev-vdW-DF2_zero_point_change_to_the_top_eV": 0.0, "rev-vdW-DF2_prefactor_over_the_top_at_300_°C_per_s": "5.6e+11", "log10_rate_constant_per_s": {"rev-vdW-DF2": [6.5, 7.4, 8.1], "r²SCAN+rVV10": [5.6, 6.7, 7.4], "optB88-vdW": [6.9, 7.8, 8.3], "RPBE": [5.2, 6.3, 7.1], "range": [1.7, 1.5, 1.2], "range_without_RPBE": [1.3, 1.1, 0.9]}}}, "in_rev-vdW-DF2": {"apart": {"Al(dmap)(CH3)*": "Al to 3 Cu; O to 1 Cu", "Al(CH3)*": "Al to 3 Cu", "dmap*": "O to 3 Cu; N to 1 Cu"}, "along_the_path": {"before": {"eV_against_the_top_on_the_structures_mesh": -0.95, "parting_Al1–O12_Å": 1.79, "bonded": "Al to 3 Cu; O to 1 Cu"}, "top": {"eV_against_the_top_on_the_structures_mesh": 0.0, "parting_Al1–O12_Å": 2.9, "bonded": "Al to 3 Cu; O to 2 Cu; N to 1 Cu"}, "after": {"eV_against_the_top_on_the_structures_mesh": -0.12, "parting_Al1–O12_Å": 3.78, "bonded": "Al to 3 Cu; O to 3 Cu"}}, "at_the_top": {"bonds_to_the_slab_Å": {"Al1–Cu(s)": [2.37, 2.4, 2.47], "O12–Cu(s)": [2.05, 2.08], "N16–Cu(s)": [2.31]}, "own_bonds_Å": {"Al1–C2": 1.97, "C6–C10": 1.53, "C10–O12": 1.43, "C10–C13": 1.53, "C13–N16": 1.48, "N16–C17": 1.48, "N16–C21": 1.48}, "bader_charge_e": 0.36, "bader_charges_e": {"Al1": 1.65, "C2": -0.73, "C6": 0.01, "C10": 0.51, "O12": -1.09, "C13": 0.3, "N16": -0.93, "C17": 0.3, "C21": 0.28}, "work_function_eV": {"clean": 5.02, "with_it": 3.6}, "d_band_centre_of_the_bonded_atoms_when_clean_eV": -2.44, "largest_move_of_a_slab_atom_Å": 0.24, "wavenumbers_cm-1": "34 55 68 76 82 123 126 128 153 162 175 181 199 233 240 259 308 322 328 394 444 458 479 605 608 629 646 773 838 898 919 973 1004 1035 1059 1075 1138 1148 1159 1163 1217 1286 1315 1325 1345 1371 1382 1394 1394 1400 1411 1415 1421 1427 1436 1441 1456 2834 2858 2867 2875 2925 2929 2950 2954 2982 2996 3001 3002 3003 3010 3047", "structure_Å": "Al1 0.00 0.00 1.86; C2 -0.18 0.03 3.82; H3 0.76 0.25 4.33; H4 -0.91 0.82 4.08; H5 -0.58 -0.92 4.20; C6 0.91 -3.99 3.34; H7 1.14 -4.29 4.38; H8 -0.16 -3.71 3.30; H9 1.04 -4.85 2.67; C10 1.75 -2.79 2.91; H11 1.42 -1.94 3.53; O12 1.48 -2.47 1.54; C13 3.25 -2.83 3.19; H14 3.39 -2.91 4.29; H15 3.64 -1.84 2.89; N16 4.12 -3.83 2.53; C17 3.87 -5.19 3.05; H18 2.91 -5.57 2.70; H19 3.89 -5.19 4.16; H20 4.66 -5.85 2.67; C21 5.51 -3.48 2.89; H22 5.75 -2.47 2.53; H23 5.64 -3.51 4.00; H24 6.21 -4.19 2.43; Cu(s) -0.04 -1.60 -0.02; Cu(s) -1.27 0.61 -0.05; Cu(s) 1.35 0.64 -0.02; Cu(s) 1.32 -3.87 0.06; Cu(s) 2.66 -1.56 0.09; Cu(s) 3.94 -3.84 0.23"}}, "doubts": ["Some of these results are doubtful; see the notes after them."], "notes_on_the_results": {"doubts": ["On a rigid slab the saddle has no imaginary mode, so its lowest one is left out of the rates."]}, "run_times": ["a search for a fragment's poses with the learned potential PET-MAD (88 atoms): 492 s on 16 vCPUs (AMD EPYC).", "a search for a step's saddles with the learned potential PET-MAD (88 atoms): 2,876 s on 16 vCPUs (AMD EPYC).", "rev-vdW-DF2 search for a saddle and its ends in our DFT code, with the learned potential PET-MAD choosing the steps (88 atoms): 730 s on 16 vCPUs (Intel Xeon).", "rev-vdW-DF2 relaxation of a slab in our DFT code (64 atoms): 33 s on 16 vCPUs (AMD EPYC).", "rev-vdW-DF2 single point on a slab in our DFT code, with a search for lower electronic states, 3 runs (64 to 88 atoms): 22 to 467 s each on 16 vCPUs (AMD EPYC, Intel Xeon).", "r²SCAN+rVV10 single point on a slab in our DFT code, with a search for lower electronic states, 2 runs (64 to 88 atoms): 210 to 296 s each on 16 vCPUs (AMD EPYC).", "optB88-vdW single point on a slab in our DFT code, with a search for lower electronic states, 2 runs (64 to 88 atoms): 73 to 103 s each on 16 vCPUs (AMD EPYC, Intel Xeon).", "RPBE single point on a slab in our DFT code, with a search for lower electronic states, 2 runs (64 to 88 atoms): 50 to 88 s each on 16 vCPUs (AMD EPYC, Intel Xeon).", "searches for saddles and their ends with a learned potential, and not DFT (88 atoms): 21 s on one shared H100.", "rev-vdW-DF2 force constants of an adsorbate by finite differences in our DFT code, 4 runs (88 atoms): 417 to 1,090 s each on 16 vCPUs (AMD EPYC, Intel Xeon)."]}